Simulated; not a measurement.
{"formula": "Ba4As2Te", "space_group": "I4_1/amd", "property": "refractive index and optical absorption", "method": {"name": "r²SCAN+rVV10 by independent particles, moved to HSE06's gap, without excitons, local fields, phonons or spin–orbit coupling", "program": "dft", "known_error": "In our tests on 54 crystals with direct gaps over 1.2 eV, it missed the refractive index measured below the gap by 3% on average, while Abbe numbers were about a quarter too high, and absorption near the edge was often only half the measured."}, "notes": ["If p, d or f levels of Te form a band edge, spin–orbit coupling mixes them, which can brighten a weak or forbidden transition, though not one that parity forbids.", "The onsets share the error of HSE06's gap. In our tests on 150 semiconductors to which it gave 1 to 4 eV, HSE06 missed the measured gap by 0.3 eV on average, and was up to about 1 eV too narrow in ionic ones.", "The remaining notes are on the crystal's structure and ground state.", "Without spin–orbit coupling, a narrow gap in r²SCAN+rVV10 of a compound of Sb, Te, Hg or Tl can be too wide as well as too narrow."], "values": {"refractive_index_at_long_wavelengths": 2.6, "electronic_permittivity": 6.76, "refractive_index_at_589_nm": 3.26, "refractive_index_at_589_nm_by_polarisation": {"across c": 3.05, "along c": 3.64}, "birefringence_at_long_wavelengths": 0.105, "birefringence_at_589_nm": 0.588, "abbe_number": null, "onset_of_direct_absorption_at_1_per_μm_eV": 1.71, "onset_above_band_gap_eV": 0.44, "onset_of_direct_absorption_at_10_per_μm_eV": 2.18, "direct_absorption_at_589_nm_per_μm": 4.4, "efficiency_of_an_ideal_solar_cell_0.5_μm_thick_by_direct_absorption_percent": 20.1}, "structure": {"origin_choice": 2, "cell": {"a": 10.544, "c": 10.757}, "sites": [["Ba", "16h", 0, 0.067, 0.7124], ["As", "8c", 0, 0, 0], ["Te", "4b", 0, 0.25, 0.375]], "relaxed_in": "r²SCAN+rVV10", "starting_structure": "a calculated one from the Alexandria database"}, "ground_state": {"method": "r²SCAN+rVV10", "program": "dft", "energy_above_hull_meV_per_atom": 77, "magnetic_order": "none"}, "notes_on_the_results": {"notes": ["Every transition is moved up by 0.32 eV, which makes the least direct gap 1.26 eV, as in HSE06. That is also its band gap.", "The transition across r²SCAN+rVV10's least direct gap, at Γ, is forbidden or nearly so: its Kane energy 2|p|²/m is under 0.01 eV. The first transition at that point whose mean Kane energy is 1 eV or more lies 0.45 eV higher.", "Direct absorption that is under 1 per μm, but can still matter in a thick piece, begins at the least direct gap of 1.26 eV.", "The polarisations' onsets lie close together: their spread, from where one reaches 1 per μm to where all do, is 0.02 eV.", "Up to 8 eV, the mean ε₂, smoothed by 0.1 eV, has peaks of 8.4 at 3.0 eV and 8.1 at 4.4 eV.", "Light of 589 nm lies above the direct gap, so the index there is the real part of a complex one, which we haven't tested and which can change fast with the wavelength. The mean index doesn't rise from 656 nm to 486, where it is 3.17 and 3.12, so it has no Abbe number.", "Sunlight (AM1.5G) offers 37.0 mA/cm² above the band gap of 1.26 eV, of which a film 500 nm thick on a mirror, with no reflection at its front, absorbs 22.9. With only the radiative loss of a perfect absorber with that gap, a film's efficiency would be 20.1%."]}, "run_times": {"this_property": ["HSE06 single point with band energies (14 atoms, 3×3×3 k-mesh, bands at 3 k-points): 50 s on 16 vCPUs (AMD EPYC).", "r²SCAN+rVV10 single point with independent-particle optics, 2 runs (14 atoms, 4×4×4 k-mesh): 69 s (1 k-point for the optics, 66 empty bands) and 22 min (139 empty bands, k·p interpolation between the k-points) on 4 vCPUs (AMD EPYC).", "Together these used 1.8 vCPU-hours."]}}